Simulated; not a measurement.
{"formula": "Rb6Au2H3Br", "space_group": "C2/m", "property": "effective masses", "method": {"name": "r²SCAN+rVV10 without spin–orbit coupling or phonons, as the bare bands' conductivity masses, averaged over each edge's carriers at 300 K", "program": "The DFT code and BoltzTraP2 26.3.1", "known_error": "In our tests against HSE06 with spin–orbit coupling, r²SCAN's mean masses were 8% off for the electrons of 12 semiconductors and 13% off for the holes of nine, which were mostly too light."}, "notes": ["A carrier's mass is the harmonic mean over directions.", "The distance to the next band is the least at one k-point, among the states within 0.1 eV of the edge.", "Coordinates of k are in the reciprocal axes of the conventional cell.", "The remaining notes are on the crystal's structure and ground state.", "In our tests on compounds of Rh, Ir, Pd, Pt or Au with oxygen or a halogen, the gap in r²SCAN+rVV10 was typically 30 to 50% narrower than HSE06's, which may itself be too wide."], "caution": "The crystal's structure or ground state is in some doubt; see the notes after the results.", "structure": {"cell": {"a": 19.953, "b": 4.616, "c": 8.807, "beta": 111.37}, "sites": [["Rb", "4i", 0.1501, 0, 0.1692], ["Rb", "4i", 0.1811, 0, 0.6302], ["Rb", "4i", 0.5095, 0, 0.7794], ["Au", "4i", 0.2961, 0, 0.053], ["H", "2a", 0, 0, 0], ["H", "4i", 0.3367, 0, 0.6159], ["Br", "2c", 0, 0, 0.5]], "relaxed_in": "r²SCAN+rVV10", "starting_structure": "a calculated one from the Alexandria database"}, "values": {"electron_mass_mₑ": 0.66, "electron_masses_by_direction_mₑ": {"at 2° from c": 0.39, "along b": 0.69, "at 2° from the normal to the bc plane": 1.9}, "electron_density_of_states_mass_mₑ": 0.77, "effective_density_of_conduction_states_at_300_K_per_cm3": 1.7e+19, "conduction_bottom_at": "Γ", "distance_to_the_next_conduction_band_eV": 1.11, "hole_mass_mₑ": 3.0, "hole_masses_by_direction_mₑ": {"at 10° from c": 1.9, "along b": 3.3, "at 10° from the normal to the bc plane": 5.3}, "hole_density_of_states_mass_mₑ": 3.1, "effective_density_of_valence_states_at_300_K_per_cm3": 1.4e+20, "valence_top_at": "zone-boundary point k = (1, 0, 0)", "distance_to_the_next_valence_band_eV": 1.14}, "ground_state": {"method": "r²SCAN+rVV10", "program": "dft", "energy_above_hull_meV_per_atom": 30, "magnetic_order": "none"}, "notes_on_the_results": {"notes": ["The remaining notes are on the crystal's structure and ground state.", "The crystal's relaxation moved far from the starting structure."]}, "run_times": {"this_property": ["r²SCAN+rVV10 single point with band energies, 5 runs (12 atoms, 24 k-points): from 9 s (bands at 320 k-points) to 17 s (bands at 265 k-points) on 16 vCPUs, summing to 62 s.", "BoltzTraP2, band interpolation and Boltzmann transport (12 atoms, 2 bands, 568 irreducible k-points): 6 s on 4 vCPUs (Intel Xeon).", "Together these used 17 vCPU-minutes."]}}